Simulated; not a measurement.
{"formula": "Ti3Ni2Ir2", "space_group": "C2/m", "property": "electric field gradients and quadrupole couplings", "method": {"name": "r²SCAN", "program": "our DFT code", "known_error": "These runs use's own PAW data, which differ from the ground state's."}, "notes": ["The gradients are for atoms at rest. Vzz is the tensor's principal value of largest size. A coupling is the size of eQVzz/h, for the isotope's tabulated quadrupole moment Q (Stone, IAEA, INDC(NDS)-0833, 2021). A site's number counts its element's sites in the structure's order.", "Spin–orbit coupling is left out, which can move the gradients at and beside Ir. In our tests it moved some heavy elements' by next to nothing, and Bi's in Bi₂Se₃ by over half."], "caution": "Some of these results are doubtful; see the notes after them.", "values": {"sites": {"Ti1": {"Vzz_1e21_V_per_m2": 2.5, "asymmetry": 0.16, "isotope": "49Ti", "quadrupole_coupling_size_MHz": 14.9, "highest_NQR_line_MHz": 3.19}, "Ti2": {"Vzz_1e21_V_per_m2": 1.65, "asymmetry": 0.28, "isotope": "49Ti", "quadrupole_coupling_size_MHz": 9.83, "highest_NQR_line_MHz": 2.09}, "Ni": {"Vzz_1e21_V_per_m2": -1.44, "asymmetry": 0.35, "isotope": "61Ni", "quadrupole_coupling_size_MHz": 5.64, "highest_NQR_line_MHz": 2.88}, "Ir": {"Vzz_1e21_V_per_m2": 14.1, "asymmetry": 0.89, "Vzz_axis": "at 50° to its shortest bond (to Ti)", "isotope": "191Ir", "quadrupole_coupling_size_MHz": 278, "highest_NQR_line_MHz": 156}}}, "structure": {"cell": {"a": 8.095, "b": 3.91, "c": 6.201, "beta": 101.11}, "sites": [["Ti", "2a", 0, 0, 0], ["Ti", "4i", 0.4012, 0, 0.3006], ["Ni", "4i", 0.1375, 0, 0.4335], ["Ir", "4i", 0.3021, 0, 0.8555]], "relaxed_in": "r²SCAN", "starting_structure": "a calculated one from the Alexandria database"}, "ground_state": {"method": "r²SCAN", "program": "our DFT code", "energy_above_hull_meV_per_atom": 106, "magnetic_order": "none"}, "notes_on_the_results": {"notes": ["By Löwdin's projections in our DFT code, Ir's d orbitals hold 8.03 electrons, and dxy + dx²−y² − (dxz + dyz)/2 − dz² is −0.03, with z along the axis of Vzz. These counts move charge from anions to cations, so they compare only between sites with like neighbours, and to about 0.03 electron. A positive imbalance makes Vzz more positive, but uneven p orbitals, which aren't counted, often outweigh it.", "The gradient at Ir is less sure than the known error says.", "The gradient at Ni is less sure than the known error says. In our repeats of gradients over 0.3 × 10²¹ V/m² that passed our other checks, our DFT code's and VASP's sizes differed by over a quarter at 17 of 48 sites of Ni, against 4% of the sites of most other elements.", "At Ti1, Ti2 and Ni, a coarser mesh of k-points may change the gradient by up to a quarter, or by 0.04 × 10²¹ V/m² where it is small.", "Where the asymmetry is near 1, Vzz's sign and axis say little."]}, "run_times": {"this_property": ["Our DFT code, r²SCAN single point with electric field gradients (7 atoms, 4,500 k-points): 89 s on 16 vCPUs (Intel Xeon).", "Our DFT code, r²SCAN single point with electric field gradients on a coarser k-mesh as a check (7 atoms, 1,920 k-points): 73 s on 4 vCPUs (Intel Xeon).", "Our DFT code, r²SCAN single point (7 atoms, 972 k-points): 13 s on 16 vCPUs (AMD EPYC).", "Together these used 32 vCPU-minutes."]}}